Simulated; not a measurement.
{"formula": "BaTiO3", "space_group": "Pm-3m", "property": "Bader charges", "method": {"name": "r²SCAN, with Bader's analysis of the density", "program": "our DFT code", "known_error": "In our tests on over 100 crystals, our DFT code's and VASP's mean charges of an element differed by 0.01 e in the median, and by about 0.3 e at most, in perchlorates, where our DFT code's match a calculation with all the electrons."}, "notes": ["A Bader charge is not an oxidation state: in a salt it's usually smaller, and in an alloy it also counts how the atoms share the space.", "Our own script averages the atoms' charges, and gives any maximum of the density on a bond between two like atoms of a non-metal or metalloid to those atoms.", "The remaining notes are on the crystal's structure and ground state.", "A measured crystal that otherwise matches it is reported with a distortion to a lower symmetry, which the calculated one lacks.", "The crystal lies 9 meV per atom above another structure of this formula, a measured one (COD 9016624) in space group R3m.", "A real form can lie above another if it is made at high pressure or temperature. DFT can also misrank two forms, as r²SCAN puts rutile above anatase, and hcp Co above bcc.", "The gap in r²SCAN is typically 20 to 30% too narrow, by our tests."], "structure": {"cell": {"a": 3.994}, "sites": [["Ba", "1a", 0, 0, 0], ["Ti", "1b", 0.5, 0.5, 0.5], ["O", "3c", 0, 0.5, 0.5]], "relaxed_in": "r²SCAN", "starting_structure": "a calculated one from the Materials Project"}, "values": {"mean_charges_e": {"Ba": 1.57, "Ti": 2.32, "O": -1.3}, "mean_basin_volumes_Å3": {"Ba": 20.2, "Ti": 7.0, "O": 12.2}}, "ground_state": {"method": "r²SCAN", "program": "our DFT code", "energy_above_hull_meV_per_atom": 9, "magnetic_order": "none"}, "run_times": {"this_property": ["Our DFT code, r²SCAN single point with Bader charges (5 atoms, 686 k-points): 2 s on 4 vCPUs (AMD EPYC)."]}}